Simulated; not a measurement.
{"formula": "La4RuSeS2", "space_group": "P2/m", "property": "band gap", "method": {"name": "HSE06, without phonons or spin–orbit coupling", "program": "dft", "known_error": "In our tests HSE06 closed several narrow gaps, of up to 0.3 eV, and an optical one of 0.75 eV. A zero can also be false where the real crystal has a lower symmetry."}, "notes": ["The calculation keeps the crystal's symmetry, so it could miss a gap that needs orbitals or charges to order, or atoms to pair."], "values": {"band_gap_eV": 0.0}, "structure": {"cell": {"a": 7.292, "b": 4.161, "c": 7.403, "beta": 107.63}, "sites": [["La", "2m", 0.2391, 0, 0.775], ["La", "2n", 0.2482, 0.5, 0.2405], ["Ru", "1a", 0, 0, 0], ["Se", "1f", 0, 0.5, 0.5], ["S", "1e", 0.5, 0.5, 0], ["S", "1g", 0.5, 0, 0.5]], "relaxed_in": "r²SCAN+rVV10", "starting_structure": "a calculated one from the Alexandria database"}, "ground_state": {"method": "r²SCAN+rVV10", "program": "dft", "energy_above_hull_meV_per_atom": 67, "band_gap_eV": 0.0, "magnetic_order": "none"}, "run_times": {"this_property": ["HSE06 single point with band energies (8 atoms, 80 k-points, bands at 10 k-points): 29 s on 16 vCPUs (AMD EPYC).", "HSE06 single point (8 atoms, 80 k-points): 23 s on 16 vCPUs (AMD EPYC).", "Together these used 14 vCPU-minutes."]}}